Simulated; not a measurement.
{"formula": "Co3B7O13Cl", "space_group": "R3c", "property": "band gap", "method": {"name": "HSE06, without phonons or spin–orbit coupling", "program": "dft", "known_error": "In our tests on 44 magnetic insulators of 3d metals, HSE06 missed the measured gap, mostly an edge of absorption, by 0.7 eV on average, and was usually too wide."}, "notes": ["Excitations within a partly filled d shell can absorb light far below this gap.", "The remaining notes are on the crystal's structure and ground state.", "r²SCAN+U can choose the wrong magnetic order, or give one to a crystal that really has none."], "values": {"band_gap_eV": 4.94, "gap_type": "direct", "valence_top_at": "Γ", "conduction_bottom_at": "Γ", "least_direct_gap_eV": 4.94, "sizes_of_the_largest_moments_within_atomic_spheres_μB": {"Co": 2.61}}, "structure": {"cell": {"a": 8.546, "c": 21.026}, "sites": [["Co", "18b", 0.0384, 0.5177, 0], ["B", "6a", 0, 0, 0.1085], ["B", "18b", 0.0037, 0.5017, 0.2564], ["B", "18b", 0.1019, 0.2043, 0.4783], ["O", "6a", 0, 0, 0.4956], ["O", "18b", 0.0002, 0.1601, 0.6115], ["O", "18b", 0.0229, 0.2212, 0.9191], ["O", "18b", 0.0259, 0.4377, 0.6949], ["O", "18b", 0.0709, 0.3759, 0.1372], ["Cl", "6a", 0, 0, 0.2736]], "relaxed_in": "r²SCAN+U (U = 2.3 eV on Co)", "starting_structure": "a calculated one from the Materials Project"}, "ground_state": {"method": "r²SCAN+U", "program": "dft", "energy_above_hull_meV_per_atom": 0, "band_gap_eV": 3.78, "magnetic_order": "antiferromagnetic"}, "run_times": {"this_property": ["HSE06 single point with band energies (48 atoms, 16 k-points, bands at 3 k-points, spin-polarised): 3.4 min on 16 vCPUs (AMD EPYC)."]}}